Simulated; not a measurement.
{"formula": "LaHo3S6", "space_group": "P2_1/m", "property": "infrared spectrum", "method": {"name": "r²SCAN, from the harmonic vibrations at Γ and the Born charges", "program": "our DFT code", "known_error": "In our tests of r²SCAN on 200 measured infrared and Raman lines of 41 crystals, half of the frequencies were within 1.6% and nine in ten within 7%, soft ones worst, but no intensity was compared with a measurement; none of those tests used our PAW files with 4f in the core."}, "notes": ["By symmetry, the optical modes are 20Ag + 10Bg, seen in Raman spectra alone; and 9Au + 18Bu, seen in infrared spectra alone.", "Only a few kinds of bond are examined in naming a mode's motion, so it may also stretch others.", "The lines are at their harmonic, transverse frequencies. Stability away from Γ wasn't calculated. Intensities are areas, averaged over directions and for a mole of the formula as it's written. A relative one has the largest as 100, and is null where symmetry forbids the line. Brackets give the direction of the field that is absorbed. Only the main shares of the kinetic energy are given.", "The remaining notes are on the crystal's structure and ground state.", "Ho is calculated as trivalent, with its 4f electrons held in the core, so their moment and levels are left out. Its PAW file is pslibrary's, regenerated with an added f projector that was set by agreement with VASP.", "The gap in r²SCAN is typically 20 to 30% too narrow, by our tests."], "structure": {"cell": {"a": 11.066, "b": 3.997, "c": 11.337, "beta": 108.82}, "sites": [["La", "2e", 0.0512, 0.25, 0.1955], ["Ho", "2e", 0.1613, 0.25, 0.588], ["Ho", "2e", 0.4451, 0.25, 0.3334], ["Ho", "2e", 0.6788, 0.25, 0.0012], ["S", "2e", 0.1211, 0.25, 0.9632], ["S", "2e", 0.393, 0.25, 0.5563], ["S", "2e", 0.478, 0.25, 0.111], ["S", "2e", 0.7298, 0.25, 0.7702], ["S", "2e", 0.8017, 0.25, 0.2513], ["S", "2e", 0.9178, 0.25, 0.5916]], "relaxed_in": "r²SCAN", "starting_structure": "a calculated one from the Materials Project"}, "values": {"infrared_active_lines": 27, "strongest_line_cm-1": 183, "its_intensity_km_per_mol": 1384, "total_intensity_km_per_mol": 5000, "highest_polar_longitudinal_frequency_cm-1": 347, "lines": [{"frequency_cm-1": 44, "symmetry": "Au (∥ b)", "relative_intensity": 0, "raman_active": false, "kinetic_energy": "Ho 79%, S 18%"}, {"frequency_cm-1": 59, "symmetry": "Au (∥ b)", "relative_intensity": 0, "raman_active": false, "kinetic_energy": "Ho 88%"}, {"frequency_cm-1": 60, "symmetry": "Ag", "relative_intensity": null, "raman_active": true, "kinetic_energy": "Ho 73%, La 17%"}, {"frequency_cm-1": 62, "symmetry": "Bg", "relative_intensity": null, "raman_active": true, "kinetic_energy": "Ho 88%"}, {"frequency_cm-1": 65, "symmetry": "Bu (⊥ b)", "relative_intensity": 0, "raman_active": false, "kinetic_energy": "Ho 71%"}, {"frequency_cm-1": 66, "symmetry": "Bg", "relative_intensity": null, "raman_active": true, "kinetic_energy": "Ho 85%"}, {"frequency_cm-1": 69, "symmetry": "Bu (⊥ b)", "relative_intensity": 0, "raman_active": false, "kinetic_energy": "Ho 71%, La 20%"}, {"frequency_cm-1": 71, "symmetry": "Ag", "relative_intensity": null, "raman_active": true, "kinetic_energy": "Ho 85%"}, {"frequency_cm-1": 72, "symmetry": "Bg", "relative_intensity": null, "raman_active": true, "kinetic_energy": "Ho 82%"}, {"frequency_cm-1": 77, "symmetry": "Au (∥ b)", "relative_intensity": 0, "raman_active": false, "kinetic_energy": "La 70%, Ho 25%"}, {"frequency_cm-1": 81, "symmetry": "Bg", "relative_intensity": null, "raman_active": true, "kinetic_energy": "La 80%, Ho 17%"}, {"frequency_cm-1": 82, "symmetry": "Ag", "relative_intensity": null, "raman_active": true, "kinetic_energy": "Ho 76%, La 15%"}, {"frequency_cm-1": 97, "symmetry": "Bu (⊥ b)", "relative_intensity": 0, "raman_active": false, "kinetic_energy": "Ho 66%, La 20%"}, {"frequency_cm-1": 100, "symmetry": "Ag", "relative_intensity": null, "raman_active": true, "kinetic_energy": "Ho 59%, La 29%"}, {"frequency_cm-1": 113, "symmetry": "Ag", "relative_intensity": null, "raman_active": true, "kinetic_energy": "Ho 88%"}, {"frequency_cm-1": 118, "symmetry": "Bu (⊥ b)", "relative_intensity": 2, "raman_active": false, "kinetic_energy": "Ho 79%"}, {"frequency_cm-1": 126, "symmetry": "Bu (⊥ b)", "relative_intensity": 0, "raman_active": false, "kinetic_energy": "Ho 48%, La 38%"}, {"frequency_cm-1": 126, "symmetry": "Ag", "relative_intensity": null, "raman_active": true, "kinetic_energy": "Ho 67%, La 23%"}, {"frequency_cm-1": 128, "symmetry": "Ag", "relative_intensity": null, "raman_active": true, "kinetic_energy": "La 63%, Ho 30%"}, {"frequency_cm-1": 134, "symmetry": "Bu (⊥ b)", "relative_intensity": 2, "raman_active": false, "kinetic_energy": "Ho 56%, La 31%"}, {"frequency_cm-1": 149, "symmetry": "Ag", "relative_intensity": null, "raman_active": true, "kinetic_energy": "Ho 39%, S 38%, La 23%"}, {"frequency_cm-1": 170, "symmetry": "Ag", "relative_intensity": null, "raman_active": true, "kinetic_energy": "S 63%, Ho 24%"}, {"frequency_cm-1": 172, "symmetry": "Bu (⊥ b)", "relative_intensity": 38, "raman_active": false, "kinetic_energy": "S 79%"}, {"frequency_cm-1": 178, "symmetry": "Bu (⊥ b)", "relative_intensity": 57, "raman_active": false, "kinetic_energy": "S 82%", "motion": "stretches Ho–S"}, {"frequency_cm-1": 183, "symmetry": "Au (∥ b)", "relative_intensity": 100, "raman_active": false, "kinetic_energy": "S 81%", "motion": "stretches Ho–S"}, {"frequency_cm-1": 186, "symmetry": "Au (∥ b)", "relative_intensity": 11, "raman_active": false, "kinetic_energy": "S 88%", "motion": "stretches Ho–S"}, {"frequency_cm-1": 195, "symmetry": "Ag", "relative_intensity": null, "raman_active": true, "kinetic_energy": "S 90%"}, {"frequency_cm-1": 198, "symmetry": "Bg", "relative_intensity": null, "raman_active": true, "kinetic_energy": "S 94%", "motion": "stretches Ho–S"}, {"frequency_cm-1": 199, "symmetry": "Bu (⊥ b)", "relative_intensity": 20, "raman_active": false, "kinetic_energy": "S 91%"}, {"frequency_cm-1": 201, "symmetry": "Au (∥ b)", "relative_intensity": 7, "raman_active": false, "kinetic_energy": "S 89%", "motion": "stretches Ho–S"}, {"frequency_cm-1": 205, "symmetry": "Bu (⊥ b)", "relative_intensity": 40, "raman_active": false, "kinetic_energy": "S 87%", "motion": "stretches Ho–S"}, {"frequency_cm-1": 210, "symmetry": "Bg", "relative_intensity": null, "raman_active": true, "kinetic_energy": "S 95%", "motion": "stretches Ho–S"}, {"frequency_cm-1": 211, "symmetry": "Ag", "relative_intensity": null, "raman_active": true, "kinetic_energy": "S 87%", "motion": "stretches Ho–S"}, {"frequency_cm-1": 215, "symmetry": "Ag", "relative_intensity": null, "raman_active": true, "kinetic_energy": "S 91%", "motion": "stretches Ho–S"}, {"frequency_cm-1": 215, "symmetry": "Bg", "relative_intensity": null, "raman_active": true, "kinetic_energy": "S 95%", "motion": "stretches Ho–S"}, {"frequency_cm-1": 219, "symmetry": "Au (∥ b)", "relative_intensity": 4, "raman_active": false, "kinetic_energy": "S 93%", "motion": "stretches Ho–S"}, {"frequency_cm-1": 225, "symmetry": "Bu (⊥ b)", "relative_intensity": 18, "raman_active": false, "kinetic_energy": "S 85%", "motion": "stretches Ho–S"}, {"frequency_cm-1": 225, "symmetry": "Bg", "relative_intensity": null, "raman_active": true, "kinetic_energy": "S 98%", "motion": "stretches Ho–S"}, {"frequency_cm-1": 227, "symmetry": "Au (∥ b)", "relative_intensity": 0, "raman_active": false, "kinetic_energy": "S 95%", "motion": "stretches Ho–S"}, {"frequency_cm-1": 227, "symmetry": "Bu (⊥ b)", "relative_intensity": 33, "raman_active": false, "kinetic_energy": "S 90%", "motion": "stretches Ho–S"}, {"frequency_cm-1": 232, "symmetry": "Ag", "relative_intensity": null, "raman_active": true, "kinetic_energy": "S 98%"}, {"frequency_cm-1": 240, "symmetry": "Ag", "relative_intensity": null, "raman_active": true, "kinetic_energy": "S 96%"}, {"frequency_cm-1": 244, "symmetry": "Bg", "relative_intensity": null, "raman_active": true, "kinetic_energy": "S 93%", "motion": "stretches Ho–S"}, {"frequency_cm-1": 247, "symmetry": "Au (∥ b)", "relative_intensity": 6, "raman_active": false, "kinetic_energy": "S 95%", "motion": "stretches Ho–S"}, {"frequency_cm-1": 248, "symmetry": "Bu (⊥ b)", "relative_intensity": 7, "raman_active": false, "kinetic_energy": "S 93%", "motion": "stretches Ho–S"}, {"frequency_cm-1": 250, "symmetry": "Bg", "relative_intensity": null, "raman_active": true, "kinetic_energy": "S 94%", "motion": "stretches Ho–S"}, {"frequency_cm-1": 252, "symmetry": "Ag", "relative_intensity": null, "raman_active": true, "kinetic_energy": "S 97%", "motion": "stretches Ho–S"}, {"frequency_cm-1": 262, "symmetry": "Ag", "relative_intensity": null, "raman_active": true, "kinetic_energy": "S 91%", "motion": "stretches Ho–S"}, {"frequency_cm-1": 276, "symmetry": "Bu (⊥ b)", "relative_intensity": 0, "raman_active": false, "kinetic_energy": "S 97%", "motion": "stretches Ho–S"}, {"frequency_cm-1": 286, "symmetry": "Bu (⊥ b)", "relative_intensity": 0, "raman_active": false, "kinetic_energy": "S 90%", "motion": "stretches Ho–S"}, {"frequency_cm-1": 289, "symmetry": "Ag", "relative_intensity": null, "raman_active": true, "kinetic_energy": "S 95%", "motion": "stretches Ho–S"}, {"frequency_cm-1": 294, "symmetry": "Bu (⊥ b)", "relative_intensity": 0, "raman_active": false, "kinetic_energy": "S 94%"}, {"frequency_cm-1": 301, "symmetry": "Ag", "relative_intensity": null, "raman_active": true, "kinetic_energy": "S 96%", "motion": "stretches Ho–S"}, {"frequency_cm-1": 305, "symmetry": "Bu (⊥ b)", "relative_intensity": 6, "raman_active": false, "kinetic_energy": "S 93%", "motion": "stretches Ho–S"}, {"frequency_cm-1": 330, "symmetry": "Bu (⊥ b)", "relative_intensity": 8, "raman_active": false, "kinetic_energy": "S 97%", "motion": "stretches Ho–S"}, {"frequency_cm-1": 334, "symmetry": "Ag", "relative_intensity": null, "raman_active": true, "kinetic_energy": "S 96%", "motion": "stretches Ho–S"}, {"frequency_cm-1": 342, "symmetry": "Ag", "relative_intensity": null, "raman_active": true, "kinetic_energy": "S 94%", "motion": "stretches Ho–S"}]}, "ground_state": {"method": "r²SCAN", "program": "our DFT code", "energy_above_hull_meV_per_atom": 0, "magnetic_order_without_4f_moments": "none"}, "notes_on_the_results": {"notes": ["The Born charges, as means over directions and each element's atoms, are 4.05 for La, 3.87 for Ho and −2.61 for S. A line's dipole needn't follow from the mean Born charges, since their principal values run from 3.07 to 4.59 for Ho and from −3.29 to −1.87 for S."]}, "run_times": {"this_property": ["Our DFT code, r²SCAN DFPT Γ-point phonons, permittivity and Born charges with their ground state (20 atoms, 48 k-points, 336-point k-mesh for the field's response in a reduced basis): 25 min on 16 vCPUs (AMD EPYC)."]}}